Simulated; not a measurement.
{"formula": "Tl3Bi2Cl9", "space_group": "P321", "property": "effective masses", "method": {"name": "r²SCAN+rVV10 without spin–orbit coupling or phonons, as the bare bands' conductivity masses, averaged over each edge's carriers at 300 K", "program": "The DFT code and BoltzTraP2 26.3.1", "known_error": "Without spin–orbit coupling, masses in compounds of Tl, Pb, Bi, Po or At can be far off, and in our tests on two lead chalcogenides were about four times the measured ones or more."}, "notes": ["A carrier's mass is the harmonic mean over directions.", "The distance to the next band is the least at one k-point, among the states within 0.1 eV of the edge.", "Spin–orbit coupling on its heavy atoms can change the masses markedly.", "Coordinates of k are in the reciprocal axes of the conventional cell.", "The remaining notes are on the crystal's structure and ground state.", "Without spin–orbit coupling, the gap in r²SCAN+rVV10 of a compound of Pb, Bi or Po can be far wider than the real one, as it is in PbTe and Bi₂Te₃.", "With spin–orbit coupling a gap in r²SCAN+rVV10 is usually too narrow, so it needn't be nearer the real one than the gap without."], "caution": "The crystal's structure or ground state is in some doubt; see the notes after the results.", "values": {"electron_mass_mₑ": 0.81, "electron_masses_by_direction_mₑ": {"in the ab plane": 1.0, "along c": 0.58}, "electron_density_of_states_mass_mₑ": 2.6, "effective_density_of_conduction_states_at_300_K_per_cm3": 1.1e+20, "conduction_bottom_at": "near k = (0, 0.23, 0.38)", "distance_to_the_next_conduction_band_eV": 0.0, "hole_mass_mₑ": 1.3, "hole_masses_by_direction_mₑ": {"in the ab plane": 2.9, "along c": 0.61}, "hole_density_of_states_mass_mₑ": 2.1, "effective_density_of_valence_states_at_300_K_per_cm3": 7.6e+19, "valence_top_at": "Γ", "distance_to_the_next_valence_band_eV": 0.77}, "structure": {"cell": {"a": 7.349, "c": 9.365}, "sites": [["Tl", "1a", 0, 0, 0], ["Tl", "2d", "1/3", "2/3", 0.3816], ["Bi", "2d", "1/3", "2/3", 0.8136], ["Cl", "3e", 0.426, 0, 0], ["Cl", "6g", 0.1278, 0.7956, 0.6589]], "relaxed_in": "r²SCAN+rVV10", "starting_structure": "a calculated one, made by putting other elements into a structure from the Materials Project or the Crystallography Open Database and relaxing it with the learned potential PET-OMat"}, "ground_state": {"method": "r²SCAN+rVV10", "program": "dft", "energy_above_hull_meV_per_atom": 57, "magnetic_order": "none"}, "notes_on_the_results": {"notes": ["The remaining notes are on the crystal's structure and ground state.", "The crystal's relaxation moved far from the starting structure."]}, "run_times": {"this_property": ["r²SCAN+rVV10 single point with band energies, 6 runs (14 atoms, 18 k-points): from 6 s (bands at 24 k-points) to 81 s (bands at 320 k-points) on 16 vCPUs, summing to 2.7 min.", "BoltzTraP2, band interpolation and Boltzmann transport (14 atoms, 4 bands, 405 irreducible k-points): 9 s on 4 vCPUs (AMD EPYC).", "Together these used 44 vCPU-minutes."]}}